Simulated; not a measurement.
{"formula": "Hf3TiSn2C2", "space_group": "P3m1", "property": "plasma frequency and Fermi velocity", "method": {"name": "r²SCAN", "program": "The DFT code and BoltzTraP2 26.3.1", "known_error": "In our tests on 28 metals, its plasma frequencies missed the measured ones by 13% in the median and were mostly too high, most of all in the magnets Fe and FeSn, at 1.7 and 2.6 times the measured."}, "notes": ["BoltzTraP2 interpolated the bands from 1243 irreducible k-points. The sums over the Fermi surface are at 300 K, without spin–orbit coupling. The plasma frequency is Drude's, unscreened. All electrons are taken to have one mean free path λ, which isn't calculated. Correlations that make electrons heavier are left out."], "structure": {"cell": {"a": 3.294, "c": 14.254}, "sites": [["Hf", "1a", 0, 0, 0], ["Hf", "1a", 0, 0, 0.3366], ["Hf", "1b", "1/3", "2/3", 0.51], ["Ti", "1b", "1/3", "2/3", 0.8378], ["Sn", "1a", 0, 0, 0.679], ["Sn", "1b", "1/3", "2/3", 0.1685], ["C", "1c", "2/3", "1/3", 0.4234], ["C", "1c", "2/3", "1/3", 0.9136]], "relaxed_in": "r²SCAN", "starting_structure": "a calculated one from the Open Quantum Materials Database"}, "values": {"plasma_frequency_eV": 4.86, "rms_fermi_velocity_1e5_m_per_s": 6.27, "resistivity_times_mean_free_path_1e-16_ohm_m2": 14.3, "lowest_plasma_frequency_eV": 3.04, "highest_plasma_frequency_eV": 5.55, "resistivity_times_mean_free_path_along_best_axis_1e-16_ohm_m2": 11.3, "resistivity_times_mean_free_path_along_worst_axis_1e-16_ohm_m2": 30.7}, "ground_state": {"method": "r²SCAN", "program": "dft", "energy_above_hull_meV_per_atom": 14, "magnetic_order": "none"}, "notes_on_the_results": {"notes": ["The plasma frequency is 5.55 eV in the ab plane and 3.04 along c, with a root mean square of 4.86. On their own k-mesh, these sums have 0.38 states per eV and atom at the Fermi level.", "The resistivity times λ is 11.3 × 10⁻¹⁶ Ω m² in the ab plane and 30.7 along c, with a harmonic mean of 14.3."]}, "run_times": {"this_property": ["r²SCAN single point with band energies (8 atoms, 432 k-points, bands at 88 k-points): 29 s on 4 vCPUs (AMD EPYC).", "r²SCAN single point with band energies, 6 runs (8 atoms, 432 k-points): from 12 s (bands at 198 k-points) to 37 s (bands at 1,243 k-points) on 16 vCPUs (AMD EPYC), summing to 2.0 min.", "BoltzTraP2, band interpolation and Boltzmann transport, 4 runs (8 atoms, 7 bands): from 8 s (198 irreducible k-points) to 16 s (1,243 irreducible k-points) on 4 vCPUs (AMD EPYC), summing to 44 s.", "Together these used 38 vCPU-minutes."]}}